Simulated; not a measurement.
{"formula": "V4O3F9", "space_group": "P1", "property": "refractive index and optical absorption", "method": {"name": "r²SCAN+U by independent particles, moved to HSE06's gap, without excitons, local fields, phonons or spin–orbit coupling", "program": "dft", "known_error": "We have no test on magnets, and in our tests on 54 other crystals with direct gaps over 1.2 eV, it missed the refractive index measured below the gap by 3% on average."}, "notes": ["HSE06 can hold up moments and open a false gap in a compound that is really a metal, as many with one d electron or a mixed valence are.", "The onsets share the error of HSE06's gap. In our tests on seven magnetic oxides of Ti or V, HSE06's gap was 0.9 to 2.2 eV wider than the measured one.", "Coordinates of k are in the reciprocal axes of the conventional cell.", "The remaining notes are on the crystal's structure and ground state.", "In our tests on five chlorides and bromides, the gap in r²SCAN with a U was up to 1.5 eV too narrow. We have tested no fluoride, whose gap may be several eV too narrow.", "r²SCAN+U can choose the wrong magnetic order, or give one to a crystal that really has none."], "caution": "Some of these results are doubtful; see the notes after them.", "values": {"refractive_index_at_long_wavelengths": 1.92, "electronic_permittivity": 3.7, "refractive_index_at_589_nm": 2.09, "refractive_index_at_589_nm_by_polarisation": {"at 41° from a": 1.88, "at 41° from b": 2.04, "at 44° from c": 2.33}, "birefringence_at_long_wavelengths": 0.295, "birefringence_at_589_nm": 0.451, "abbe_number": null, "onset_of_direct_absorption_at_1_per_μm_eV": 2.56, "onset_above_band_gap_eV": 0.27, "onset_of_direct_absorption_at_10_per_μm_eV": 2.81, "direct_absorption_at_589_nm_per_μm": 0, "efficiency_of_an_ideal_solar_cell_0.5_μm_thick_by_direct_absorption_percent": 10.8}, "structure": {"cell": {"a": 5.124, "b": 5.29, "c": 17.064, "alpha": 89.1, "beta": 81.83, "gamma": 61.17}, "sites": [["V", "1a", 0, 0, 0], ["V", "1a", 0.0147, 0.5127, 0.5066], ["V", "1a", 0.2263, 0.4231, 0.1251], ["V", "1a", 0.2473, 0.8662, 0.6316], ["V", "1a", 0.4726, 0.796, 0.2567], ["V", "1a", 0.506, 0.2391, 0.7625], ["V", "1a", 0.7571, 0.6554, 0.8822], ["V", "1a", 0.7851, 0.1598, 0.3807], ["O", "1a", 0.0506, 0.6969, 0.0711], ["O", "1a", 0.114, 0.977, 0.2952], ["O", "1a", 0.1143, 0.6843, 0.5909], ["O", "1a", 0.5434, 0.9726, 0.8187], ["O", "1a", 0.9114, 0.3444, 0.4236], ["O", "1a", 0.9371, 0.8458, 0.9256], ["F", "1a", 0.04, 0.2099, 0.5726], ["F", "1a", 0.0758, 0.4882, 0.7933], ["F", "1a", 0.0825, 0.1756, 0.0905], ["F", "1a", 0.4292, 0.1029, 0.6703], ["F", "1a", 0.4305, 0.2865, 0.4641], ["F", "1a", 0.4376, 0.8015, 0.971], ["F", "1a", 0.4382, 0.5969, 0.1685], ["F", "1a", 0.4778, 0.0837, 0.1876], ["F", "1a", 0.4803, 0.5773, 0.6996], ["F", "1a", 0.543, 0.4531, 0.3153], ["F", "1a", 0.584, 0.23, 0.0436], ["F", "1a", 0.5796, 0.4412, 0.8452], ["F", "1a", 0.597, 0.7368, 0.5487], ["F", "1a", 0.6122, 0.9299, 0.3369], ["F", "1a", 0.9237, 0.5541, 0.2169], ["F", "1a", 0.9345, 0.0623, 0.7208], ["F", "1a", 0.986, 0.8178, 0.441], ["F", "1a", 0.9938, 0.321, 0.9444]], "relaxed_in": "r²SCAN+U (U = 1 eV on V)", "starting_structure": "a calculated one from the Materials Project"}, "ground_state": {"method": "r²SCAN+U", "program": "dft", "energy_above_hull_meV_per_atom": 1, "magnetic_order": "ferromagnetic", "kind_of_order_is_decided_in_this_method": false}, "notes_on_the_results": {"notes": ["Every transition is moved up by 1.35 eV, which makes the least direct gap 2.31 eV, as in HSE06. The band gap in HSE06 is 2.29 eV, and without phonons nothing is absorbed between the two.", "The transition across r²SCAN+U's least direct gap, at the zone-boundary point k = (0, 0.5, −0.5), is forbidden or nearly so: its Kane energy 2|p|²/m is under 0.01 eV. No transition at that point up to 3.0 eV higher has a mean Kane energy of 1 eV.", "Some polarisation reaches 1 per μm at 2.45 eV, and at 2.74 eV all of them do, a spread of 0.29 eV. The first polarisation lies at 40° from a and the last at 33° from a, 73° apart. In between, the strongest absorption falls back to 1.1 per μm, at 2.52 eV.", "Up to 9 eV, the mean ε₂, smoothed by 0.1 eV, has peaks of 4.2 at 3.4 eV and 3.4 at 7.1 eV.", "The mean index rises by 0.2490 from 656 to 486 nm, for an Abbe number of 4.4, which doesn't count, since the crystal absorbs at or near those wavelengths.", "Sunlight (AM1.5G) offers 9.1 mA/cm² above the band gap of 2.29 eV, of which a film 500 nm thick on a mirror, with no reflection at its front, absorbs 5.9. With only the radiative loss of a perfect absorber with that gap, a film's efficiency would be 10.8%. That is as uncertain as the absorption near the edge.", "The shift exceeds the gap that it corrects, so the strength of the absorption near the edge is uncertain. Where that absorption is strong, the index is uncertain too, even at long wavelengths. In a magnet one shift for all transitions is crude, and those within an ion's own shell, which colour many such crystals, are missing.", "The remaining notes are on the crystal's structure and ground state.", "The magnetic order is undecided, since the lowest states are too close to rank with confidence."]}, "run_times": {"this_property": ["HSE06 single point with band energies (32 atoms, 24 k-points, bands at 4 k-points, spin-polarised): 3.0 min on 16 vCPUs (AMD EPYC).", "r²SCAN+U single point with independent-particle optics (32 atoms, 112 k-points, 267 bands, k·p interpolation between the k-points, spin-polarised): 4.2 min on 16 vCPUs (AMD EPYC).", "r²SCAN+U single point with independent-particle optics (32 atoms, 112 k-points, 1 k-point for the optics, 81 empty bands, spin-polarised): 5.1 min on 16 vCPUs (AMD EPYC).", "Together these used 3.3 vCPU-hours."]}}